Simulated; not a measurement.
{"formula": "PtRhTe4", "space_group": "P2/m", "property": "optical response and colour of a metal", "method": {"name": "r²SCAN+rVV10", "program": "dft", "known_error": "In our tests on 21 metals, its reflectance near 633 nm missed the measured one by 4 percentage points in the median, but by 19 to 28 in copper, TiN and AuAl₂, and in an earlier test by 38 in VN."}, "notes": ["The spectrum is that of independent particles, without local fields or spin–orbit coupling. The free electrons' damping isn't calculated, but taken as 0.1 eV. The transitions between bands are smeared by 0.1 eV, and their lifetimes, which would smooth peaks and dips, are left out.", "A reflectance is a flat surface's at normal incidence, and the colour is that of its mirror reflection in daylight. They and ε are means over polarisations. The film is free-standing and has that mean ε, and the sunlight is AM1.5G. The sphere is far smaller than the wavelength, and a value for a range is a mean over photon energy.", "Local fields would change ε most for light polarised perpendicular to its layers.", "The lowest plasmon is taken as the first energy at which ε₁ rises through zero with an ε₂ under 2, or under 5 if that zero is sharp. The strongest peak of energy loss can lie far higher. Over 8 eV ε₁ often grazes zero, so the plasmon can be many eV wide, and another zero could have counted. Its energy hasn't been tested against measurement."], "values": {"unscreened_plasma_energy_of_free_electrons_eV": 4.41, "least_unscreened_plasma_energy_over_polarisations_eV": 3.53, "polarisation_of_plasmon_and_onset": "in the direction in which the crystal conducts best", "lowest_plasmon_eV": 18.96, "interband_onset_eV": null, "reflectance_percent": {"450 nm": 59, "550 nm": 59, "633 nm": 58, "650 nm": 58}, "permittivity_at_633_nm": {"ε1": -0.12, "ε2": 25}, "interband_ε2": {"0.5 eV": 9.5, "0.75 eV": 26, "1 eV": 32, "1.25 eV": 29, "1.5 eV": 30, "2 eV": 24, "3 eV": 12, "5 eV": 5.9}, "plasmonic_quality_−ε1/ε2_at_633_nm": 0.0, "colour_CIELAB": {"L*": 81, "a*": -1, "b*": -1, "C*": 2}, "sunlight_absorbed_by_an_opaque_piece_percent": 41, "daylight_through_a_10_nm_film_percent": 18, "width_of_hyperbolic_range_eV": 0.0, "absorption_of_a_small_sphere_in_water_um2_per_um3": {"400 to 700 nm": 14, "700 to 1350 nm": 4.2}, "mean_interband_ε2_from_800_to_2500_nm": 27}, "structure": {"cell": {"a": 5.298, "b": 3.998, "c": 6.935, "beta": 90.03}, "sites": [["Pt", "1a", 0, 0, 0], ["Rh", "1f", 0, 0.5, 0.5], ["Te", "2m", 0.2531, 0, 0.6621], ["Te", "2n", 0.2533, 0.5, 0.172]], "relaxed_in": "r²SCAN+rVV10", "starting_structure": "a calculated one from the Alexandria database"}, "ground_state": {"method": "r²SCAN+rVV10", "program": "dft", "energy_above_hull_meV_per_atom": 2, "magnetic_order": "none"}, "notes_on_the_results": {"notes": ["The free electrons' plasma energy is 4.41 eV (4.8 along b, 4.8 along c and 3.5 along a). The plasmon is given for light polarised in the direction in which the crystal conducts best. That polarisation's ε₁ first rises through zero at 0.70 eV, but with an ε₂ of 31 that is too damped to count as a plasmon. The lowest zero that is sharp, or has little loss, is the plasmon at 18.96 eV.", "Up to 8 eV, the mean ε₂ of the transitions between bands has a local peak of 32 at 1.0 eV. For light polarised in the direction in which the crystal conducts best, the ε₂ of the transitions between bands is already over 1 at 0.3 eV, the lowest energy that is looked at, so no onset is given. A clear window, in which it stays under 1 just above the plasmon, is looked for only where the plasmon lies under 5 eV.", "At 633 nm, by axis, ε is −3.7 + 26i along b, −2.7 + 25i nearly perpendicular to the ab plane and 6.0 + 24i at 3° from a. Depending on the polarisation, the reflectance runs from 54 to 60%, a contrast of 7 points by the unrounded values.", "The absorption of a small sphere of it in water has no strong, clear peak between 0.5 and 5 eV, but rises to 80 μm² per μm³ by 5 eV. The sphere's plasmon needs ε₁ near −3.5 and a small ε₂.", "From 5.56 eV to 7.44 eV, ε₁ is negative for one polarisation and positive for another, and that is the widest of several such stretches. But to count as hyperbolic it has to be larger in size than ε₂ in both, and no such range is 0.05 eV wide. Within that stretch it comes nearest at 5.92 eV, where ε is −1.3 + 5.7i nearly perpendicular to the bc plane and 0.90 + 5.2i along b."]}, "run_times": {"this_property": ["r²SCAN+rVV10 single point with independent-particle optics (6 atoms, 384 k-points, 192-point k-mesh for the optics, 102 bands, k·p interpolation between the k-points): 85 s on 4 vCPUs (AMD EPYC)."]}}